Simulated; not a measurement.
{"material": "amorphous B₇₅C₂₀H₅ at 1.956 g/cm³", "family": "covalent amorphous films", "design": {"base": "B", "second": "C", "second_percent": 20, "third": "H", "third_percent": 5, "fourth": null, "fourth_percent": 0, "packing": 76}, "nominal_atomic_percent": {"B": 75.0, "C": 20.0, "H": 5.0}, "method": "One cell of this glass, which learned potentials quenched from the melt and DFT then relaxed. One cell's values scatter about the glass's. Springs hindered gas molecules from forming while it was hot, and where there is Si they also hinder any O from bonding to C or H. The density is an input. So fast a quench leaves far more dangling bonds than a real film has, and the composition may really crystallise or unmix. VASP then calculated the cells in r²SCAN+rVV10 at one k-point, without spin. A cell counts as relaxed if no force is over 0.15 eV/Å. A learned potential proposes how the ions follow a strain or a field, and directions in which it slides are pinned. That can leave one cell's modulus a fifth too high. The moduli are Voigt's averages, an upper bound. Neighbours are counted within 0.4 Å of the sum of their covalent radii but not across four-membered rings, and their means are over the atoms other than hydrogen. The mean bond length averages each kind of bond's median, and leaves out bonds to hydrogen. The formation energy is from the elements' crystals and molecules, whose runs had their own cutoff and k-meshes, with no correction. The electrons' responses are plain r²SCAN's. The spectrum is of independent electrons on a finer mesh, with the empty bands raised by HSE06's shift. The index is at 633 nm, from ε∞ in a finite field, with that spectrum's dispersion. A defect's absorption can pull a cell's index below √ε∞.", "check_against_measurements": {"summary": "Against measurements on deposited films, at their measured densities, this method's mean error, and its root-mean-square error in a change, were: Young's modulus 15% high and 31% (9 cases, and 4 with no value); index 31% high and 76% (10 cases, and 7 with no value); dielectric constant κ 4% low and 23% (13 cases, and 1 with no value). Over amorphous materials of all sorts, they were 1% high and 2% for 50 bond lengths, and 1% high and 13% for 53 coordination numbers. The index did no better than predicting no change. No formation energy or thermal conductivity was compared.", "properties": {"Young's modulus": {"bar": "missed, with an error in a change of 31%, against a bar of 22% and 143% for predicting no change", "least_change_taken_as_resolved": "37%"}, "dielectric constant κ": {"bar": "missed, with an error in a change of 23%, against a bar of 15% and 40% for predicting no change", "least_change_taken_as_resolved": "27%"}, "mean bond length": {"bar": "missed, with an error in a change of 2.7% among films, against a bar of 2% and 22% for predicting no change", "least_change_taken_as_resolved": "4%"}, "mean coordination number": {"bar": "missed, with an error in a change of 13% (15% among films), against a bar of 10% and 69% for predicting no change", "least_change_taken_as_resolved": "17%"}}, "failed": {"refractive index": "an error in a change of 76%, against a bar of 3.5% and 18% for predicting no change"}}, "atoms_in_the_cell": {"B": 77, "C": 21, "H": 5}, "density_g_per_cm3": 1.956, "youngs_modulus_gpa": 233.471, "mean_coordination": 5.112, "mean_bond_length_angstrom": 1.746, "formation_energy_ev_per_atom": 0.294, "pressure_gpa": -7.855, "bulk_modulus_gpa": 122.822, "shear_modulus_gpa": 98.662, "failures": [], "structure_from_the_learned_potential": {"cubic_cell_side_angstrom": 9.744, "positions_angstrom": {"B": [[3.474, 2.642, 4.499], [6.204, 2.388, 6.53], [8.677, 1.493, 4.268], [0.54, 2.198, 3.444], [0.438, 0.618, 1.405], [8.094, 4.877, 2.546], [7.532, 4.179, 4.4], [1.889, 9.154, 6.497], [1.239, 3.838, 2.519], [8.6, 1.353, 5.957], [0.113, 6.807, 6.88], [7.176, 7.408, 2.227], [5.924, 4.753, 4.883], [0.63, 7.925, 5.645], [4.402, 5.933, 0.032], [7.915, 6.445, 7.275], [4.175, 4.168, 8.893], [8.355, 0.281, 1.453], [5.058, 2.141, 5.238], [1.331, 5.775, 9.362], [7.306, 2.498, 3.479], [9.545, 6.746, 9.684], [2.855, 4.059, 1.708], [9.294, 7.557, 1.432], [7.814, 0.063, 6.923], [6.88, 3.965, 6.219], [6.961, 8.67, 5.989], [4.984, 3.445, 4.001], [0.637, 8.384, 7.467], [7.784, 2.735, 5.259], [2.814, 5.063, 0.229], [7.574, 1.722, 9.282], [5.51, 0.432, 4.196], [1.656, 2.605, 9.322], [9.069, 9.283, 8.221], [6.26, 6.441, 5.043], [4.373, 2.189, 2.757], [4.138, 2.8, 1.147], [7.951, 5.78, 0.225], [8.64, 8.487, 0.02], [5.148, 3.796, 6.259], [8.664, 5.463, 4.138], [3.961, 5.536, 1.714], [7.825, 4.674, 7.436], [2.134, 3.443, 5.215], [9.537, 4.3, 1.595], [8.614, 1.216, 7.871], [5.699, 5.005, 9.28], [2.501, 3.64, 6.944], [8.108, 4.132, 9.148], [0.818, 3.967, 4.188], [9.285, 5.244, 6.724], [1.642, 2.188, 6.456], [0.104, 2.624, 1.675], [4.723, 4.045, 2.136], [8.104, 7.045, 4.677], [8.616, 1.652, 2.566], [0.026, 2.282, 7.084], [9.133, 0.749, 9.591], [1.013, 7.067, 8.438], [8.09, 3.139, 1.77], [5.737, 3.603, 0.543], [8.986, 7.556, 8.256], [9.134, 4.252, 5.316], [0.153, 8.308, 3.303], [3.138, 8.485, 4.236], [0.311, 2.672, 5.242], [0.169, 5.406, 2.876], [8.251, 9.585, 4.973], [1.696, 0.946, 3.222], [1.725, 7.937, 2.37], [5.293, 6.92, 3.655], [6.851, 1.334, 7.705], [9.604, 4.188, 8.118], [5.689, 5.267, 1.237], [9.565, 4.948, 0.038], [3.635, 1.058, 5.295]], "C": [[3.998, 0.038, 4.125], [3.189, 1.23, 3.599], [9.175, 8.316, 4.657], [6.644, 9.131, 4.528], [7.17, 5.904, 1.658], [4.044, 6.674, 2.803], [5.779, 1.975, 3.659], [6.604, 7.769, 3.702], [7.941, 8.522, 1.419], [2.538, 0.845, 6.49], [3.09, 7.61, 2.962], [3.984, 3.861, 7.329], [1.209, 3.093, 7.862], [7.094, 7.124, 6.121], [7.302, 3.035, 0.353], [7.113, 5.406, 8.655], [2.946, 3.37, 0.196], [1.101, 9.41, 2.526], [0.52, 6.957, 2.534], [2.245, 8.063, 5.454], [0.67, 1.713, 0.394]], "H": [[2.205, 4.532, 5.995], [6.418, 0.921, 8.883], [2.684, 7.16, 5.905], [3.078, 0.946, 7.45], [4.265, 7.041, 9.352]]}}, "structure_relaxed_by_dft": {"cubic_cell_side_angstrom": 9.744, "positions_angstrom": {"B": [[3.463, 2.661, 4.465], [6.189, 2.4, 6.423], [8.627, 1.456, 4.257], [0.518, 2.148, 3.414], [0.603, 0.468, 1.279], [8.079, 4.817, 2.579], [7.522, 4.139, 4.412], [1.938, 9.183, 6.597], [1.21, 3.8, 2.495], [8.623, 1.311, 5.897], [0.149, 6.744, 7.067], [7.12, 7.394, 2.268], [5.919, 4.743, 4.871], [0.661, 7.902, 5.708], [4.387, 5.987, 0.045], [7.943, 6.453, 7.293], [4.18, 4.188, 8.851], [8.35, 0.269, 1.507], [5.059, 2.151, 5.132], [1.293, 5.731, 9.29], [7.268, 2.466, 3.411], [9.553, 6.863, 0.032], [2.819, 4.058, 1.688], [9.16, 7.548, 1.525], [7.818, 0.062, 6.88], [6.869, 3.964, 6.233], [6.935, 8.667, 6.008], [4.984, 3.463, 3.909], [0.662, 8.412, 7.536], [7.635, 2.643, 5.232], [2.801, 5.063, 0.202], [7.58, 1.743, 9.241], [5.522, 0.387, 4.165], [1.617, 2.63, 9.299], [9.019, 9.309, 8.185], [6.453, 6.433, 4.971], [4.344, 2.005, 2.638], [4.048, 2.767, 1.145], [7.923, 5.819, 0.234], [8.625, 8.493, 0.093], [5.141, 3.83, 6.25], [8.707, 5.39, 4.183], [3.924, 5.529, 1.707], [7.796, 4.695, 7.453], [2.136, 3.47, 5.167], [9.509, 4.256, 1.585], [8.59, 1.248, 7.777], [5.665, 5.065, 9.237], [2.522, 3.748, 6.911], [8.1, 4.213, 9.168], [0.788, 3.99, 4.177], [9.262, 5.235, 6.691], [1.724, 2.264, 6.45], [0.103, 2.585, 1.688], [4.686, 4.003, 2.103], [8.177, 7.001, 4.715], [8.61, 1.633, 2.564], [0.031, 2.33, 6.939], [9.088, 0.697, 9.629], [1.024, 7.175, 8.566], [8.072, 3.114, 1.748], [5.746, 3.666, 0.474], [8.951, 7.615, 8.3], [9.146, 4.153, 5.374], [0.194, 8.275, 3.286], [3.174, 8.472, 4.317], [0.43, 2.697, 5.234], [0.167, 5.344, 2.89], [8.261, 9.526, 4.974], [1.693, 0.929, 3.21], [1.757, 7.818, 2.413], [5.364, 6.756, 3.613], [6.827, 1.349, 7.631], [9.708, 4.351, 8.151], [5.648, 5.274, 1.228], [9.533, 4.998, 0.08], [3.612, 1.112, 5.275]], "C": [[4.024, 0.022, 4.164], [3.18, 1.198, 3.606], [9.228, 8.256, 4.67], [6.652, 9.098, 4.53], [7.156, 5.89, 1.695], [4.036, 6.608, 2.85], [5.742, 1.935, 3.56], [6.605, 7.713, 3.76], [7.85, 8.525, 1.453], [2.562, 0.893, 6.508], [3.095, 7.548, 3.113], [3.963, 3.934, 7.298], [1.142, 3.142, 7.857], [7.129, 7.131, 6.147], [7.289, 3.06, 0.312], [7.106, 5.509, 8.647], [2.93, 3.367, 0.149], [1.139, 9.34, 2.472], [0.536, 6.899, 2.492], [2.266, 8.1, 5.538], [0.696, 1.673, 0.406]], "H": [[2.214, 4.579, 5.903], [6.429, 0.992, 8.845], [2.649, 7.183, 6.024], [3.161, 0.982, 7.437], [4.229, 7.124, 9.441]]}}, "run_times": ["melt and quenches on learned NEPs in LAMMPS, and an anneal on PET-MAD-S 1.6, 6 runs (103 to 107 atoms): 2,875 to 6,368 s each on 4 vCPUs (AMD EPYC, Intel Xeon).", "r²SCAN+rVV10 relaxation in VASP, 6 runs (103 to 107 atoms): 463 to 1,289 s each on 16 vCPUs (AMD EPYC, Intel Xeon).", "r²SCAN response to a field in VASP, 3 runs (103 to 105 atoms): 392 to 1,424 s each on 16 vCPUs (AMD EPYC, Intel Xeon).", "r²SCAN+rVV10 force constants in VASP, 3 runs (103 to 105 atoms): 467 to 809 s each on 16 vCPUs (AMD EPYC, Intel Xeon).", "r²SCAN+rVV10 elastic constants in VASP, 6 runs (103 to 107 atoms): 435 to 1,148 s each on 16 vCPUs (AMD EPYC, Intel Xeon).", "HSE06 levels in VASP, 4 runs (103 to 107 atoms): 46 to 95 s each on 16 vCPUs (AMD EPYC, Intel Xeon).", "r²SCAN optical spectrum in VASP, 4 runs (103 to 107 atoms): 139 to 310 s each on 16 vCPUs (AMD EPYC, Intel Xeon).", "r²SCAN response to a field in VASP, with no result: 3,952 s on 16 vCPUs (AMD EPYC)."]}